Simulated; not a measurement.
{"formula": "MnF2", "space_group": "Pnma", "property": "orbital make-up of the electronic states", "method": {"name": "r²SCAN+U (U = 1.7 eV on Mn), with Löwdin's projections of the states", "program": "our DFT code", "known_error": "In our tests on eleven compounds of Cr to Ni, VASP's U, which acts on other orbitals than our DFT code's, gave the d states 1 to 9 points more of the valence edge, in one made the lowest empty state another band's, and moved the d states' centre up by up to 0.4 eV and the anion's p down by up to 0.6 in the five where those were compared, while another choice of orbitals often changes a share by 10 to 60% of itself."}, "notes": ["Our DFT code projects the states on free atoms' orbitals, made orthogonal by Löwdin's method, and our own script averages over energy, so counts and shares are approximate.", "A shell's centre is the mean energy of the middle 80% of its filled states, over all its element's atoms, and its marks are the means around their 10% and 90% points. Its count includes its share of the bonds, so a formally empty shell has one too.", "What a shell has below the lowest energy that is counted, as in the 2s bands of N, O and F, is left out, so its count can be short.", "Energies are from the valence-band top, and states are counted down to −12 eV. A shell may have gaps between its marks, so its centre is a mean and needn't be a level. Weight in a distant band can pull a mark far out, and the centre too.", "The U lowers the filled states of the shell that it acts on and raises the empty ones, so these figures depend on its size.", "The shares of the highest filled and the lowest empty state are means over any states that are degenerate with them. Those within 0.3 eV can differ, since a flatter band nearby can outweigh that state.", "The remaining notes are on the crystal's structure and ground state.", "In our tests on five chlorides and bromides, the gap in r²SCAN with a U was up to 1.5 eV too narrow. We have tested no fluoride, whose gap may be several eV too narrow.", "r²SCAN+U can choose the wrong magnetic order, or give one to a crystal that really has none."], "caution": "Some of these results are doubtful; see the notes after them.", "structure": {"cell": {"a": 5.573, "b": 3.464, "c": 6.693}, "sites": [["Mn", "4c", 0.2439, 0.25, 0.1008], ["F", "4c", 0.1376, 0.25, 0.415], ["F", "4c", 0.5077, 0.25, 0.6551]], "relaxed_in": "r²SCAN+U (U = 1.7 eV on Mn)", "starting_structure": "a calculated one from the Materials Cloud three-dimensional crystals database, as copied in the data set Massive Atomic Diversity"}, "values": {"filled_shells": {"Mn 3d": {"electrons_per_atom": 5.1, "centre_eV": -1.39, "lower_mark_eV": -4.4, "upper_mark_eV": -0.2}, "F 2p": {"electrons_per_atom": 5.7, "centre_eV": -3.79, "lower_mark_eV": -5.4, "upper_mark_eV": -1.6}}, "shares_within_0.3_eV_of_the_valence_band_top_percent": {"Mn 3d": 66, "F 2p": 33, "the rest": 1}, "shares_within_0.3_eV_of_the_conduction_band_bottom_percent": {"F 2p": 3, "Mn 3d": 1, "the rest": 97}, "shares_of_the_highest_filled_state_percent": {"Mn 3d": 66, "F 2p": 34, "the rest": 1}, "shares_of_the_lowest_empty_state_percent": {"F 2p": 1, "the rest": 99}}, "ground_state": {"method": "r²SCAN+U", "program": "our DFT code", "energy_above_hull_meV_per_atom": 57, "magnetic_order": "antiferromagnetic"}, "notes_on_the_results": {"notes": ["The rest of the states lies in shells that aren't named, such as most elements' outer s, or in no orbital, as between the atoms. At the conduction-band bottom it is so large that the named shells are a poor description. Most metals' empty p shells aren't projected on, so their neighbours' counts and shares take in part of that weight.", "The remaining notes are on the crystal's structure and ground state.", "The crystal lies 57 meV per atom above another structure of this formula, a measured one (COD 9007535) in space group P4_2/mnm."]}, "run_times": {"this_property": ["Our DFT code, r²SCAN+U single point with density of states (12 atoms, 140 k-points, 1,440-point k-mesh for the density of states, spin-polarised): 36 s on 16 vCPUs (AMD EPYC)."]}}